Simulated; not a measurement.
{"formula": "SrPd2SbAs", "space_group": "I4/mmm", "property": "relaxed structure and formation energy", "method": {"name": "r²SCAN", "program": "dft", "known_error": "On compounds other than oxides and halides in our tests, it missed measured formation enthalpies by 0.06 eV per atom and volumes by 1.6% on average. Its competing phases and elements may have used any of our builds. Put on one zero, their energies agreed within 0.13 meV per atom in nine of ten, but about one magnetic run in fifty ended in another state."}, "notes": ["A learned potential took the relaxation's first steps, and DFT finished it. No distortion of lower symmetry was looked for, except any that an order of spins or orbitals brings, so the crystal may be unstable against one.", "The values with spin–orbit coupling rest on a further run, with no atom moved. All the others leave it out.", "The hull is built from a list of measured and predicted phases of these elements, in the same method. Most of those were relaxed by a learned potential and then loosely by DFT, which in a few left the potential's cell as it was.", "In our tests the cohesive energies of 22 transition metals missed by 0.4 eV per atom on average, and a compound carries its elements' errors in proportion.", "The states at the Fermi level are averaged over about 0.1 eV.", "A label such as Pd1 counts that element's sites, in the structure's order."], "values": {"formation_energy_eV_per_atom": -0.829, "energy_above_hull_meV_per_atom": 20, "cohesive_energy_eV_per_atom": 3.91, "band_gap_eV": 0.0, "states_at_fermi_level_per_eV_per_atom": 0.4, "unenhanced_sommerfeld_coefficient_mJ_per_K2_per_mol_of_atoms": 0.93, "density_g_per_cm3": 7.54, "volume_Å3_per_atom": 21.89, "magnetic_order": "none", "formation_energy_with_spin_orbit_eV_per_atom": -0.826, "band_gap_with_spin_orbit_eV": 0.0, "states_at_fermi_level_with_spin_orbit_per_eV_per_atom": 0.39, "dimensions_of_bonding": 3, "is_polar": false, "nearest_neighbours_Å": {"Pd–As": 2.53, "Pd–Sb": 2.66, "Sr–As": 3.41}, "neighbours": {"Sr": "4 As at 3.41 Å and 4 Sb at 3.44 Å", "Pd1": "4 Sb at 2.74 Å and 4 Pd at 3.22 Å", "Pd2": "4 As at 2.53 Å and 1 Sb at 2.66 Å [PdAs₄, all to one side, with angles of 79 and 128°]", "Sb": "5 Pd (1 at 2.66 and 4 at 2.74 Å), 1 Sb at 3.05 Å and 4 Sr at 3.44 Å", "As": "4 Pd at 2.53 Å and 4 Sr at 3.41 Å"}, "shortest_distances_of_other_pairs_Å": {"Sr–Pd": 3.52}, "lowest_mixture_of_other_formulas": [{"formula": "Sr2Pd3As3", "space_group": "Immm", "share_of_atoms": 0.533, "formation_energy_eV_per_atom": -0.951, "structure_is_by_analogy": true}, {"formula": "SrPd2Sb2", "space_group": "P4/nmm", "share_of_atoms": 0.333, "formation_energy_eV_per_atom": -0.828, "structure_is_from": "the Materials Project"}, {"formula": "PdSb", "space_group": "P6_3/mmc", "share_of_atoms": 0.133, "formation_energy_eV_per_atom": -0.429, "structure_is_from": "the Materials Project"}], "energy_above_that_mixture_meV_per_atom": 11}, "structure": {"cell": {"a": 4.548, "c": 21.164}, "sites": [["Sr", "4e", 0, 0, 0.1301], ["Pd", "4c", 0, 0.5, 0], ["Pd", "4e", 0, 0, 0.3024], ["Sb", "4e", 0, 0, 0.4279], ["As", "4d", 0, 0.5, 0.25]], "relaxed_in": "r²SCAN", "before_relaxation": {"source": "a calculated one, made by putting other elements into a structure from the Materials Project or the Crystallography Open Database and relaxing it with the learned potential PET-OMat", "space_group": "I4/mmm", "cell": {"a": 4.593, "c": 21.178}, "sites": [["Sr", "4e", 0, 0, 0.1302], ["Pd", "4c", 0, 0.5, 0], ["Pd", "4e", 0, 0, 0.3018], ["Sb", "4e", 0, 0, 0.4278], ["As", "4d", 0, 0.5, 0.25]]}}, "notes_on_the_results": {"notes": ["Through its 4 As, Sr shares a face with 1 Pd, edges with 4 Sr and 4 Pd, and corners with 4 Sr (Sr–As–Sr 84°) and 4 Pd. Through its 4 As, Pd2 shares a face with 1 Sr, edges with 4 Sr and 4 Pd, and corners with 4 Sr and 4 Pd (Pd–As–Pd 128°). That count leaves out Sb.", "The formation energy is relative to fcc Sr (ferromagnetic in r²SCAN, unlike the real metal; the moments lower that metal by about 8 meV per Sr atom), fcc Pd (ferromagnetic in r²SCAN, unlike the real metal; the moments lower that metal by about 10 meV per Pd atom), rhombohedral Sb and black As (not its usual form).", "The crystal lies 20 meV per atom above another structure of this formula, one from OQMD in space group P4/nmm. That structure has a formation energy of −0.850 eV per atom and 21.8 Å³ per atom, and is listed with 10 atoms in its primitive cell. On its own mesh of k-points, that structure's gap is zero in r²SCAN.", "No lower state came from starting with parallel spins."]}, "run_times": {"relaxation_and_ground_state": ["The learned potential PET-MAD, first guess at the structure, which DFT may not use (10 atoms): 11 s on 4 vCPUs (Intel Xeon).", "r²SCAN single point, 5 runs (10 atoms): from 4 s (144 k-points, light settings) to 21 s (512 k-points) on 4 vCPUs, summing to 61 s.", "r²SCAN relaxation (10 atoms, 243 k-points, 6 steps): 79 s on 4 vCPUs (AMD EPYC 7R43).", "r²SCAN single point with band energies (10 atoms, 243 k-points, bands at 127 k-points): 38 s on 4 vCPUs (Intel Xeon Platinum 8375C).", "r²SCAN single point with density of states (10 atoms, 147 k-points, 1,176-point k-mesh for the density of states): 29 s on 4 vCPUs (Intel Xeon Platinum 8488C).", "r²SCAN+SOC single point with density of states (10 atoms, 147 k-points, 1,176-point k-mesh for the density of states): 44 s on 16 vCPUs (Intel Xeon).", "Together these used 26 vCPU-minutes."]}}